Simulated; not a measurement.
{"formula": "CaBi2S4", "space_group": "Cmcm", "property": "effective masses", "method": {"name": "r²SCAN+rVV10 without spin–orbit coupling or phonons, as the bare bands' conductivity masses, averaged over each edge's carriers at 300 K", "program": "The DFT code and BoltzTraP2 26.3.1", "known_error": "In our tests on two lead chalcogenides, of whose gaps spin–orbit coupling takes much, masses without it were about four times the measured ones or more."}, "notes": ["A carrier's mass is the harmonic mean over directions.", "The distance to the next band is the least at one k-point, among the states within 0.1 eV of the edge.", "Coordinates of k are in the reciprocal axes of the conventional cell.", "The remaining notes are on the crystal's structure and ground state.", "Without spin–orbit coupling, the gap in r²SCAN+rVV10 of a compound of Pb, Bi or Po can be far wider than the real one, as it is in PbTe and Bi₂Te₃.", "With spin–orbit coupling a gap in r²SCAN+rVV10 is usually too narrow, so it needn't be nearer the real one than the gap without."], "caution": "Some of these results are doubtful; see the notes after them.", "values": {"electron_mass_mₑ": 0.3, "electron_masses_by_direction_mₑ": {"along a": 0.16, "along b": 0.31, "along c": 1.3}, "electron_density_of_states_mass_mₑ": 0.37, "effective_density_of_conduction_states_at_300_K_per_cm3": 5.7e+18, "conduction_bottom_at": "zone-boundary point k = (0, 1, 0)", "distance_to_the_next_conduction_band_eV": 0.05, "hole_mass_mₑ": 0.67, "hole_masses_by_direction_mₑ": {"along c": 0.32, "along a": 1.4, "along b": 1.6}, "hole_density_of_states_mass_mₑ": 1.6, "effective_density_of_valence_states_at_300_K_per_cm3": 5e+19, "valence_top_at": "near k = (0.1, 0, 0)", "distance_to_the_next_valence_band_eV": 0.03}, "structure": {"cell": {"a": 3.94, "b": 13.119, "c": 13.495}, "sites": [["Ca", "4c", 0, 0.1151, 0.25], ["Bi", "8f", 0, 0.366, 0.0739], ["S", "4a", 0, 0, 0], ["S", "4c", 0, 0.4659, 0.25], ["S", "8f", 0, 0.2766, 0.6217]], "relaxed_in": "r²SCAN+rVV10", "starting_structure": "a calculated one from the Alexandria database"}, "ground_state": {"method": "r²SCAN+rVV10", "program": "dft", "energy_above_hull_meV_per_atom": 49, "magnetic_order": "none"}, "notes_on_the_results": {"notes": ["Spin–orbit coupling, which is left out, takes much of HSE06's gap, so the real masses may be far from these, and even several times lighter."]}, "run_times": {"this_property": ["r²SCAN+rVV10 single point with band energies, 6 runs (14 atoms, 24 k-points): from 9 s (bands at 48 k-points) to 23 s (bands at 320 k-points) on 16 vCPUs (AMD EPYC), summing to 99 s.", "r²SCAN+rVV10 single point with band energies (14 atoms, 24 k-points, bands at 1 k-point): 10 s on 4 vCPUs (AMD EPYC).", "BoltzTraP2, band interpolation and Boltzmann transport (14 atoms, 5 bands, 781 irreducible k-points): 51 s on 4 vCPUs (AMD EPYC).", "Together these used 30 vCPU-minutes."]}}